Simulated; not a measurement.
{"formula": "BaClF", "space_group": "P4/nmm", "property": "band gap under pressure", "method": {"name": "r²SCAN, from cells of slightly less and more volume with the shape and atoms relaxed, at 0 K", "program": "dft", "known_error": "In our tests of r²SCAN on nine mostly stiff crystals without moments, the gap's dE/d ln V was on average 1.0 eV from the measured one and its dE/dP 7 meV per GPa, though a soft crystal's error per GPa can be many times that."}, "notes": ["The remaining notes are on the crystal's structure and ground state.", "The gap of a halide in r²SCAN is typically 25 to 35% too narrow, by our tests."], "structure": {"origin_choice": 2, "cell": {"a": 4.405, "c": 7.24}, "sites": [["Ba", "2c", 0.25, 0.25, 0.2039], ["Cl", "2c", 0.25, 0.25, 0.6495], ["F", "2a", 0.75, 0.25, 0]], "relaxed_in": "r²SCAN", "starting_structure": "a measured one from the Crystallography Open Database"}, "values": {"gap_slope_with_pressure_meV_per_GPa": -28.5, "gap_slope_with_log_volume_eV": 1.33, "least_direct_gap_slope_with_log_volume_eV": 1.33, "hydrostatic_bulk_modulus_GPa": 46.7}, "measured": ["The measured bulk modulus is 44 GPa, at room temperature, by ultrasound and Brillouin scattering, on a single crystal (Decremps et al., The European Physical Journal B, 1998).", "Crystals usually soften as they warm, so a modulus that is measured at room temperature tends to lie below the true one at 0 K.", "Measured: bulk modulus 45 GPa (powder, high-pressure X-ray diffraction)."], "ground_state": {"method": "r²SCAN", "program": "dft", "energy_above_hull_meV_per_atom": 0, "band_gap_eV": 5.95, "magnetic_order": "none"}, "notes_on_the_results": {"notes": ["With 2% less and more volume (steps of 0.02 in ln V), and the shape and atoms relaxed, the pressure changes by +0.98 and −0.89 GPa, which is a bulk modulus of 46.7 GPa. Each 1% of volume changes a by 0.33% and c by 0.34%.", "The r²SCAN gap changes by −29 meV when squeezed and by +25 meV when stretched, so dE/d ln V is 1.33 eV and dE/dP is −28.5 meV per GPa.", "The gap stays direct, so the least direct gap has nearly the same slope."]}, "run_times": {"this_property": ["r²SCAN relaxation in a fixed cell, 5 runs (6 atoms, 294 k-points): from 7 s (1 step) to 11 s (4 steps) on 4 vCPUs (AMD EPYC), summing to 45 s.", "r²SCAN single point with band energies, 3 runs (6 atoms, 64 k-points, bands at 24 k-points): 7 to 9 s each on 4 vCPUs (AMD EPYC), summing to 24 s.", "Together these used 4.6 vCPU-minutes."]}}